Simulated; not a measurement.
{"formula": "AuRhTeO6", "space_group": "P-31c", "property": "electric field gradients and quadrupole couplings", "method": {"name": "r²SCAN", "program": "dft", "known_error": "These runs use the DFT code's usual PAW data, as the ground state did."}, "notes": ["The gradients are for atoms at rest. Vzz is the tensor's principal value of largest size. A coupling is the size of eQVzz/h, for the isotope's tabulated quadrupole moment Q (Stone, IAEA, INDC(NDS)-0833, 2021).", "Spin–orbit coupling is left out, which can move the gradients at and beside Au and Te. In our tests it moved some heavy elements' by next to nothing, and Bi's in Bi₂Se₃ by over half.", "The gradients are those of the magnetic state, whose order, uneven filling of the orbitals or slight distortion can give a site a gradient or an asymmetry that the structure's symmetry forbids. Where it makes a site's atoms differ, the largest is given. An NQR line leaves out the hyperfine field of that order, which would split it.", "The remaining notes are on the crystal's structure and ground state.", "r²SCAN can choose the wrong magnetic order, or give one to a crystal that really has none."], "caution": "The crystal's structure or ground state is in some doubt; see the notes after the results.", "structure": {"cell": {"a": 5.184, "c": 9.21}, "sites": [["Au", "2b", 0, 0, 0], ["Rh", "2c", "1/3", "2/3", 0.25], ["Te", "2d", "2/3", "1/3", 0.25], ["O", "12i", 0.006, 0.3668, 0.633]], "relaxed_in": "r²SCAN", "starting_structure": "a calculated one from the Alexandria database"}, "values": {"sites": {"Au": {"Vzz_1e21_V_per_m2": 0.23, "asymmetry": 0.0, "Vzz_axis": "along c", "isotope": "197Au", "quadrupole_coupling_size_MHz": 3.1, "highest_NQR_line_MHz": 1.55}, "Rh": {"Vzz_1e21_V_per_m2": -7.34, "asymmetry": 0.0}, "Te": {"Vzz_1e21_V_per_m2": 6.61, "asymmetry": 0.0}, "O": {"Vzz_1e21_V_per_m2": -13.7, "asymmetry": 0.34, "isotope": "17O", "quadrupole_coupling_size_MHz": 8.47, "highest_NQR_line_MHz": 2.49}}}, "ground_state": {"method": "r²SCAN", "program": "dft", "energy_above_hull_meV_per_atom": 105, "magnetic_order": "antiferromagnetic", "kind_of_order_is_decided_in_this_method": false}, "notes_on_the_results": {"notes": ["By Löwdin's projections in the DFT code, Au's d orbitals hold 9.14 electrons, and dxy + dx²−y² − (dxz + dyz)/2 − dz² is −0.01, with z along the axis of Vzz. These counts move charge from anions to cations, so they compare only between sites with like neighbours, and to about 0.03 electron. A positive imbalance makes Vzz more positive, but uneven p orbitals, which aren't counted, often outweigh it.", "The gradient at Au is less sure than the known error says. Those of linear gold(I) were 11 to 38% too small, and those of square-planar gold(III) up to 1.9 mm/s off, most of all where the measured one is near zero.", "The remaining notes are on the crystal's structure and ground state.", "The magnetic order is undecided, since the states that were compared may fill their orbitals differently.", "Without a U, the gap in r²SCAN of a compound with moments on an open d shell can be several times too narrow."]}, "run_times": {"this_property": ["r²SCAN single point with electric field gradients (18 atoms, 196 k-points, spin-polarised): 2.2 min on 4 vCPUs (Intel Xeon).", "r²SCAN single point (18 atoms, 196 k-points, spin-polarised): 31 s on 16 vCPUs (Intel Xeon).", "Together these used 17 vCPU-minutes."]}}